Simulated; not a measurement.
{"material": "amorphous SiO₂/largely crystalline HfO₂ with an oxide layer of 75% P and 25% Ge", "family": "dipole layers between amorphous silica and largely crystalline hafnia", "design": {"dopant": "P", "codopant": "Ge", "share": 25}, "added_cations_1e14_per_cm2": {"Ge": 1.81, "P": 5.44}, "method": "Learned potentials made this structure. NEP89 quenched the two films, and PET-MAD relaxed them, and then, with every mass set to 25 u, melted the middle of the stack at 5000 K, held it at 3200 K for 4.5 ps, cooled it to 1400 K in 9 ps and then to 100 K, and relaxed it. r²SCAN at 500 eV (PAW, Γ point, dipole correction) then relaxed it for up to 12 steps, towards 0.12 eV/Å. Atoms tagged 0 stayed where the potentials put them, and those tagged 2 moved as one body. The undoped stacks' and crystalline oxides' values were calculated beforehand in the DFT code, with the same PAW files. A threshold shift is the vacuum step of a blank, which is the same stack with a layer of HfO₂, less this stack's. In trials with P alone, no chain of bonds joined the silica to the hafnia in 3 of 16 cells. The shift of such a cell is that of two separate faces with the oxide between them, and not of a bonded gate stack.", "check_against_measurements": "This method missed its check: for six elements, differences between mean shifts were 0.32 V off, where 0.25 was allowed and predicting no change gives 0.44. That supports a large change's direction, and not its size. The other quantities are unchecked. No measured shift was compared for Ge. No measured shift was compared for P.", "limits": "There is no silicon channel, gate metal or fixed charge, and the layer was put at the interface by hand. The potentials have no explicit long-range electrostatics. PET-MAD's energies favour large dipoles more than r²SCAN's do, so it probably exaggerates differences between layers. The slab's free faces can set its gap. The melt's height is fixed by an assumed volume for each oxide, which the added thickness mostly repeats.", "note": "This is one small glass. Its step scatters from glass to glass by 0.6 to 1.2 V, depending on the layer, so only the mean of many is a prediction. A state's shares are as the DFT code divides it among the atoms, and another division would give other shares.", "zero_of_the_shifts": "The blank only adds HfO₂ to HfO₂, which should shift nothing, yet its vacuum step lies 0.26 ± 0.05 V from that of the stack with no layer, for an unknown cause. So the zero of these shifts is unsure by about that much, and those from the blank were mostly more negative than the measured ones. This layer's mean shift is negative from the blank and positive from the stack with no layer, so the calculation doesn't show which way it moves a threshold.", "threshold_shift_of_all_cells_V": {"mean": -0.185, "standard_error": 0.107, "cells": 119, "mean_from_the_stack_with_no_layer": 0.08}, "r2SCAN": {"vacuum_step_hafnia_less_silica_eV": 0.925, "slab_gap_eV": 2.552, "highest_filled_state_shares": {"O": 0.96, "Si": 0.0, "Hf": 0.04, "P": 0.0, "Ge": 0.0}, "lowest_empty_state_shares": {"O": 0.59, "Si": 0.06, "Hf": 0.0, "P": 0.35, "Ge": 0.0}, "threshold_shift_V": -2.605, "largest_force_left_eV_per_angstrom": 0.031, "dopants": {"Ge": {"effective_coordination_number": 3.94, "oxygen_bond_angstrom": 1.745, "share_of_its_oxygens_on_Si": 0.0, "share_of_its_oxygens_on_Hf": 0.75}, "P": {"effective_coordination_number": 3.7, "oxygen_bond_angstrom": 1.526, "share_of_its_oxygens_on_Si": 0.18, "share_of_its_oxygens_on_Hf": 0.55}}, "Si_O_Si_bridges": 45, "oxygens_on_one_Si": 6, "O_O_bonds": 0}, "structure_from_the_learned_potentials": {"cell_angstrom": [10.5, 10.5, 30.0], "elements": "O O Si O O Si O Si Si O O O Si O O O O O O O O O O Si O O O O O Si Si O Si Si O O O O Si O O O O Si Si O Si Si Si O O Si Si O Si O O O Si O O O Si O Si O O Si O O O Si O O Hf O O O Hf O Hf O O O O O O Hf O O Hf O O O O O Hf O Hf O Hf O Hf O Hf Hf O Hf Hf Hf O Hf O O Hf O O Hf O Hf O Hf O O O O O O O O Hf Hf O Hf O O O O Hf O Hf O O O O P O P Ge O O O O O O O P P Ge O O O O O O O P O O O P", "tags": "101110010000011110111100011001100101111000100010100000101101001000011010121221211211122112111121122211222212222121212122112212211112111222211212111111111111111111111111111", "positions_angstrom": [[6.922, 8.121, 11.482], [4.267, 9.809, 8.692], [2.326, 1.569, 11.417], [2.459, 2.583, 14.337], [0.815, 2.132, 11.236], [1.011, 0.326, 6.645], [6.202, 9.382, 6.772], [8.321, 2.879, 13.186], [4.406, 6.244, 7.114], [1.91, 1.123, 5.543], [3.037, 5.492, 7.504], [6.726, 3.792, 5.084], [10.164, 8.204, 6.532], [1.194, 6.583, 9.76], [9.857, 3.322, 13.02], [2.338, 0.179, 12.411], [9.39, 3.989, 10.579], [7.624, 4.59, 7.502], [2.265, 9.139, 10.308], [0.049, 8.641, 12.272], [3.267, 2.771, 11.919], [2.872, 1.118, 9.973], [8.337, 10.475, 7.762], [10.288, 6.881, 9.074], [7.386, 8.302, 8.811], [2.004, 4.086, 9.285], [6.006, 9.231, 13.783], [5.408, 3.419, 7.366], [9.9, 5.67, 8.068], [2.853, 9.178, 11.827], [5.622, 8.368, 12.418], [10.489, 1.35, 7.35], [3.357, 1.663, 6.07], [1.971, 5.311, 10.355], [8.288, 2.269, 6.43], [1.126, 4.746, 11.619], [3.376, 5.872, 10.937], [3.136, 5.097, 13.392], [8.003, 8.213, 10.288], [9.252, 4.658, 5.58], [2.946, 2.609, 7.351], [0.332, 9.541, 5.919], [4.491, 9.273, 11.699], [2.288, 4.052, 7.679], [7.985, 3.82, 6.112], [8.599, 2.178, 9.066], [8.064, 3.113, 10.273], [4.647, 9.438, 7.151], [2.794, 10.208, 9.198], [0.233, 6.815, 5.897], [1.908, 10.267, 7.869], [6.268, 4.406, 8.355], [8.918, 1.454, 7.669], [4.84, 5.424, 5.748], [3.44, 3.468, 13.393], [10.433, 8.205, 8.146], [2.612, 7.779, 12.638], [6.698, 3.876, 9.815], [7.622, 9.087, 7.426], [9.124, 7.064, 10.212], [4.16, 0.255, 6.298], [5.475, 5.844, 8.322], [0.082, 3.54, 11.596], [4.175, 7.852, 6.904], [10.364, 5.351, 6.536], [8.543, 8.26, 6.373], [1.026, 4.237, 6.678], [3.506, 6.383, 12.49], [2.709, 1.97, 19.504], [4.233, 2.712, 5.154], [7.655, 2.497, 11.762], [5.255, 3.833, 5.769], [5.594, 2.35, 19.161], [6.71, 0.749, 24.856], [9.416, 4.591, 19.706], [6.713, 4.248, 24.866], [1.459, 0.747, 24.856], [10.407, 0.419, 20.909], [2.754, 9.489, 24.487], [1.414, 5.872, 16.421], [6.046, 6.147, 20.21], [9.48, 2.496, 23.096], [5.114, 9.908, 18.528], [9.562, 10.19, 17.772], [5.578, 0.678, 21.283], [9.152, 7.748, 24.908], [6.758, 5.995, 22.904], [6.356, 1.079, 17.728], [7.919, 5.69, 20.117], [6.755, 9.498, 22.898], [3.996, 3.577, 19.87], [10.315, 7.619, 17.339], [2.955, 4.672, 21.019], [0.437, 2.454, 18.479], [6.759, 2.505, 22.902], [0.348, 7.725, 21.254], [2.07, 0.83, 15.238], [1.507, 5.993, 22.904], [2.757, 2.492, 24.49], [6.711, 7.75, 24.857], [4.538, 9.518, 20.638], [0.216, 4.742, 21.085], [8.006, 9.495, 24.482], [4.227, 9.491, 23.096], [0.093, 0.746, 23.382], [8.007, 2.494, 24.486], [1.365, 6.221, 18.817], [8.007, 5.995, 24.489], [2.756, 5.99, 24.491], [0.092, 7.745, 23.383], [3.9, 7.742, 24.914], [6.781, 2.206, 20.772], [3.905, 4.241, 24.916], [8.211, 1.817, 14.456], [5.341, 7.743, 23.386], [2.996, 0.034, 20.968], [4.229, 5.993, 23.103], [9.553, 1.013, 19.255], [1.458, 7.742, 24.859], [0.096, 4.246, 23.387], [5.672, 4.058, 21.086], [1.786, 6.264, 20.892], [9.151, 0.743, 24.907], [9.478, 9.497, 23.091], [3.493, 7.625, 17.765], [3.899, 0.737, 24.909], [1.509, 2.502, 22.903], [4.613, 5.247, 18.914], [1.419, 9.58, 18.759], [2.942, 7.946, 20.666], [3.248, 5.718, 17.389], [5.346, 4.245, 23.39], [6.23, 7.353, 18.574], [1.389, 9.433, 20.74], [5.479, 2.468, 16.629], [4.232, 2.495, 23.103], [1.505, 9.493, 22.9], [9.155, 4.244, 24.91], [5.341, 0.743, 23.384], [5.489, 7.762, 21.23], [5.731, 3.962, 15.484], [1.462, 4.245, 24.864], [7.557, 0.724, 19.383], [9.479, 5.995, 23.1], [10.474, 1.401, 15.533], [1.959, 2.401, 18.265], [4.42, 5.282, 15.946], [9.15, 2.079, 15.708], [0.476, 9.286, 17.347], [9.461, 3.639, 15.649], [7.391, 4.932, 16.248], [9.276, 6.062, 14.843], [3.993, 10.396, 14.913], [8.649, 2.813, 20.076], [1.312, 9.595, 15.865], [7.633, 4.198, 13.979], [9.705, 9.782, 11.95], [0.451, 6.242, 17.54], [5.076, 8.294, 17.727], [2.576, 3.813, 18.04], [2.319, 1.522, 17.057], [5.031, 6.905, 12.787], [8.308, 1.831, 16.956], [6.334, 0.014, 15.923], [9.844, 5.234, 17.813], [4.989, 3.315, 13.788], [5.338, 9.692, 15.134], [5.191, 8.367, 15.93], [8.797, 9.646, 10.696], [9.585, 0.555, 12.636], [8.519, 4.887, 15.22]]}, "structure_after_r2SCAN": {"cell_angstrom": [10.5, 10.5, 30.0], "elements": "O O Si O O Si O Si Si O O O Si O O O O O O O O O O Si O O O O O Si Si O Si Si O O O O Si O O O O Si Si O Si Si Si O O Si Si O Si O O O Si O O O Si O Si O O Si O O O Si O O Hf O O O Hf O Hf O O O O O O Hf O O Hf O O O O O Hf O Hf O Hf O Hf O Hf Hf O Hf Hf Hf O Hf O O Hf O O Hf O Hf O Hf O O O O O O O O Hf Hf O Hf O O O O Hf O Hf O O O O P O P Ge O O O O O O O P P Ge O O O O O O O P O O O P", "tags": "101110010000011110111100011001100101111000100010100000101101001000011010121221211211122112111121122211222212222121212122112212211112111222211212111111111111111111111111111", "positions_angstrom": [[6.907, 8.065, 11.463], [4.267, 9.809, 8.692], [2.38, 1.542, 11.443], [2.616, 2.536, 14.383], [0.88, 2.127, 11.224], [1.011, 0.326, 6.645], [6.202, 9.382, 6.772], [8.403, 2.874, 13.198], [4.406, 6.244, 7.114], [1.91, 1.123, 5.543], [3.037, 5.492, 7.504], [6.726, 3.792, 5.084], [10.164, 8.204, 6.532], [1.202, 6.578, 9.739], [9.932, 3.31, 12.992], [2.371, 0.142, 12.398], [9.438, 3.974, 10.552], [7.624, 4.59, 7.502], [2.282, 9.113, 10.298], [0.092, 8.646, 12.184], [3.338, 2.724, 11.947], [2.895, 1.1, 9.979], [8.337, 10.475, 7.762], [10.288, 6.881, 9.074], [7.386, 8.302, 8.811], [2.025, 4.09, 9.281], [6.1, 9.234, 13.748], [5.408, 3.419, 7.366], [9.9, 5.67, 8.068], [2.862, 9.137, 11.828], [5.639, 8.346, 12.441], [10.489, 1.35, 7.35], [3.357, 1.663, 6.07], [1.996, 5.321, 10.353], [8.288, 2.269, 6.43], [1.156, 4.753, 11.609], [3.403, 5.873, 10.93], [3.193, 5.042, 13.374], [7.992, 8.192, 10.293], [9.252, 4.658, 5.58], [2.946, 2.609, 7.351], [0.332, 9.541, 5.919], [4.499, 9.228, 11.705], [2.288, 4.052, 7.679], [7.985, 3.82, 6.112], [8.599, 2.178, 9.066], [8.091, 3.116, 10.286], [4.647, 9.438, 7.151], [2.795, 10.198, 9.208], [0.233, 6.815, 5.897], [1.908, 10.267, 7.869], [6.268, 4.406, 8.355], [8.918, 1.454, 7.669], [4.84, 5.424, 5.748], [3.559, 3.427, 13.422], [10.433, 8.205, 8.146], [2.614, 7.735, 12.626], [6.724, 3.88, 9.809], [7.622, 9.087, 7.426], [9.121, 7.052, 10.201], [4.16, 0.255, 6.298], [5.475, 5.844, 8.322], [0.137, 3.529, 11.572], [4.175, 7.852, 6.904], [10.364, 5.351, 6.536], [8.543, 8.26, 6.373], [1.026, 4.237, 6.678], [3.53, 6.351, 12.505], [2.905, 2.007, 19.565], [4.233, 2.712, 5.154], [7.709, 2.506, 11.775], [5.255, 3.833, 5.769], [5.853, 2.303, 19.17], [7.029, 0.701, 24.861], [9.759, 4.48, 19.675], [7.032, 4.2, 24.871], [1.778, 0.698, 24.861], [10.701, 0.372, 20.919], [3.074, 9.441, 24.492], [1.681, 5.914, 16.413], [6.383, 6.079, 20.224], [9.799, 2.448, 23.102], [5.442, 9.871, 18.522], [9.758, 10.206, 17.743], [5.891, 0.635, 21.284], [9.471, 7.7, 24.913], [7.077, 5.947, 22.909], [6.606, 1.072, 17.75], [8.243, 5.57, 20.066], [7.074, 9.45, 22.904], [4.282, 3.555, 19.877], [10.511, 7.578, 17.359], [3.277, 4.671, 21.015], [0.646, 2.496, 18.528], [7.078, 2.457, 22.907], [0.655, 7.69, 21.258], [2.241, 0.798, 15.331], [1.826, 5.944, 22.909], [3.076, 2.444, 24.495], [7.03, 7.702, 24.862], [4.862, 9.459, 20.688], [0.523, 4.699, 21.062], [8.325, 9.447, 24.487], [4.546, 9.443, 23.102], [0.412, 0.698, 23.387], [8.326, 2.446, 24.491], [1.624, 6.207, 18.813], [8.326, 5.947, 24.494], [3.075, 5.942, 24.496], [0.411, 7.697, 23.388], [4.219, 7.694, 24.919], [7.063, 2.171, 20.796], [4.224, 4.193, 24.921], [8.356, 1.829, 14.473], [5.66, 7.695, 23.391], [3.316, -0.007, 20.913], [4.548, 5.945, 23.108], [9.819, 0.967, 19.297], [1.778, 7.694, 24.864], [0.415, 4.198, 23.392], [5.964, 4.016, 21.082], [2.074, 6.237, 20.911], [9.47, 0.695, 24.912], [9.797, 9.448, 23.096], [3.809, 7.62, 17.774], [4.218, 0.689, 24.914], [1.828, 2.454, 22.908], [4.906, 5.209, 18.898], [1.604, 9.542, 18.757], [3.245, 7.905, 20.655], [3.505, 5.722, 17.434], [5.665, 4.197, 23.395], [6.557, 7.292, 18.573], [1.701, 9.395, 20.751], [5.738, 2.502, 16.634], [4.551, 2.447, 23.108], [1.824, 9.445, 22.905], [9.474, 4.196, 24.915], [5.66, 0.695, 23.389], [5.803, 7.681, 21.224], [5.915, 3.978, 15.469], [1.781, 4.197, 24.87], [7.824, 0.698, 19.375], [9.798, 5.947, 23.105], [10.653, 1.445, 15.509], [2.172, 2.419, 18.318], [4.584, 5.274, 15.914], [9.33, 2.114, 15.702], [0.642, 9.248, 17.363], [9.616, 3.675, 15.596], [7.569, 5.001, 16.221], [9.437, 6.065, 14.732], [4.146, 10.326, 14.985], [8.94, 2.745, 20.119], [1.446, 9.571, 15.859], [7.744, 4.21, 13.966], [9.72, 9.777, 11.925], [0.708, 6.223, 17.537], [5.408, 8.253, 17.749], [2.816, 3.792, 18.012], [2.487, 1.473, 17.14], [5.042, 6.891, 12.823], [8.53, 1.871, 16.966], [6.523, 0.073, 15.862], [10.125, 5.184, 17.773], [5.117, 3.313, 13.781], [5.529, 9.687, 15.158], [5.515, 8.355, 15.946], [8.765, 9.629, 10.704], [9.603, 0.549, 12.607], [8.676, 4.92, 15.183]]}, "run_times": ["melt and quench of 2 cells with the learned potential PET-MAD, 64 runs (171 atoms): 2,592 to 8,457 s each on 4 vCPUs (AMD EPYC, Intel Xeon).", "r²SCAN relaxation, 127 runs (171 atoms): 116 to 1,870 s each on 16 vCPUs (AMD EPYC, Intel Xeon).", "HSE06 single point, 4 runs (171 atoms): 499 to 594 s each on 16 vCPUs (AMD EPYC)."]}